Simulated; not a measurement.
{"material": "amorphous ZrO₂", "defect": "interstitial Zn", "method": "These results are calculated by density functional theory, in the hybrid HSE06 unless a key names another functional. The film is modelled by 6 periodic cells, with no surface, which were chosen from 12 for a low energy and a wide gap. First the learned potential PET-MAD-S 1.6 quenched them from the melt at about 70 K/ps, with springs to keep hot anions from pairing. r²SCAN then aged each by keeping whichever of over 100 local disturbances lowered it, and r²SCAN+rVV10 relaxed it to zero stress. Plain r²SCAN then relaxed its atoms once more. Each site is a random hollow of a cell. The film only relaxes about the defect, and isn't melted or annealed with it, so an impurity that was there during growth may be bonded otherwise. The search can move the defect by a bond or more, and to another place at each charge. Our plane-wave PAW DFT code relaxed each charge at fixed volume and spin, first in r²SCAN (500 eV) from distorted starts and from the neighbouring charges' structures, and then in HSE06 (450 eV) from the best of those, at Γ. Spin–orbit coupling and zero-point motion are left out. Charged cells have Kumagai and Oba's correction, and vertical levels that of Gake et al., both in our own code, with the film's dielectric constants from perturbation theory in r²SCAN, at Γ in one to three of its cells.", "known_error": "In our tests, mostly on vacancies, H and main-group guests in oxides and nitrides, a site's thermodynamic level in HSE06 moved by 0.05 eV in VASP at the same structures (root mean square), by 0.2 in a cell four times as large, and by 0.2 with 60% more starts, which moved a mean of six sites by 0.1. Most hardly moved, and a few by 1 eV or more. Those starts moved HSE06's vertical levels by 0.4 eV, and formation energies in both HSE06 and r²SCAN by 0.2, apart from two sites in Si₃N₄. Where we compared them, HSE06's gaps of such cells lay from about 1.5 eV under measured ones (SiO₂ and AlN) to about 1 over (Nb₂O₅), so whether a level near an edge is in a real film's gap isn't settled.", "check_against_measurements": "In HSE06, eleven vertical levels in amorphous oxides were 0.9 eV from measured absorption, photoemission and detrapping energies (root mean square), which misses our bar of 0.6, though an absorption also has the attraction that these leave out. The error in a change was 1.2 eV, against 2.1 for predicting none. HSE06's thermodynamic levels in two silicate glasses failed against redox potentials in melts: under 80% of pairs were in order, and changes were worse than predicting none. A melt compensates each charge and these cells don't, and the errors follow the defect's charge, by about 1 eV for each unit.", "definitions": "A level is the Fermi level at which two relaxed charges are equal in energy, whatever barrier lies between them. A vertical level keeps the atoms of its first charge, and has no attraction between electron and hole. Each method's edges are its own highest filled and lowest empty levels of the same cell with nothing added. They can be tail states, and they and the film's own traps can lie on the miscoordinated atoms that a fast quench leaves. U is the level at which a charge gains an electron less that at which it loses one. It is given only at sites where every carrier is on or beside the defect, and the spin on the Zn changes in both steps with no bond between anions made or broken, so its mean needn't be the difference of the mean levels. A carrier counts as spread if under about half of it lies in a sphere of 15 atoms' volume. So small a cell can't hold a shallow, hydrogen-like state. A state with no unpaired electron is spin-restricted. Each method has its own state of each charge, which is the lowest that it found, except that one with a spread carrier has to be 0.7 eV lower to count, and one with a carrier trapped elsewhere 0.5 eV. Charges that weren't tried can be lower, as the film itself can trap further carriers. A bond is any contact within 0.45 Å of the covalent radii's sum that no third atom bridges at over 80°. Formation energies have the Fermi level at the method's own valence edge, and exchange atoms with hcp Zn. They leave out what the glass itself gained, where undoing the defect shows a gain. If the Zn held all the change, its formal valence would be the charge.", "charges_tried": ["+2", "+1", "0"], "sites": 6, "levels": [{"charges": "+2/+1", "above_valence_edge_in_hse06_ev": {"mean": 4.25, "standard_deviation": 0.38, "sites": 6}, "below_conduction_edge_in_hse06_ev": {"mean": 0.96, "standard_deviation": 0.31, "sites": 6}, "above_valence_edge_by_site_in_hse06_ev": [4.67, 4.45, 3.94, 3.85, 3.93, 4.64], "above_valence_edge_where_all_carriers_are_on_or_beside_the_defect_in_hse06_ev": {"mean": 4.16, "standard_deviation": 0.36, "sites": 5}, "above_valence_edge_in_r2scan_ev": {"mean": 3.47, "standard_deviation": 0.47, "sites": 6}, "notes_on_hse06": ["At 1 of the 6 sites a carrier lies mainly on the film's atoms beyond the defect's first neighbours at charge +1, in a trap that the film has anyway or that the defect made."]}, {"charges": "+1/0", "above_valence_edge_in_hse06_ev": {"mean": 3.6, "standard_deviation": 0.33, "sites": 6}, "below_conduction_edge_in_hse06_ev": {"mean": 1.61, "standard_deviation": 0.28, "sites": 6}, "above_valence_edge_by_site_in_hse06_ev": [4.01, 3.77, 3.24, 3.38, 3.3, 3.89], "above_valence_edge_where_all_carriers_are_on_or_beside_the_defect_in_hse06_ev": {"mean": 3.52, "standard_deviation": 0.29, "sites": 5}, "above_valence_edge_in_r2scan_ev": {"mean": 2.69, "standard_deviation": 0.23, "sites": 6}, "notes_on_hse06": ["At 1 of the 6 sites a carrier lies mainly on the film's atoms beyond the defect's first neighbours at charge +1, in a trap that the film has anyway or that the defect made."]}, {"charges": "+2/0", "above_valence_edge_in_hse06_ev": {"mean": 3.92, "standard_deviation": 0.35, "sites": 6}, "below_conduction_edge_in_hse06_ev": {"mean": 1.29, "standard_deviation": 0.29, "sites": 6}, "above_valence_edge_by_site_in_hse06_ev": [4.34, 4.11, 3.59, 3.62, 3.61, 4.26], "above_valence_edge_in_r2scan_ev": {"mean": 3.08, "standard_deviation": 0.33, "sites": 6}}], "vertical_levels": [{"from_charge": "+1", "to_charge": "+2", "above_valence_edge_in_hse06_ev": {"mean": 2.19, "standard_deviation": 0.23, "sites": 4}, "below_conduction_edge_in_hse06_ev": {"mean": 2.99, "standard_deviation": 0.19, "sites": 4}, "above_valence_edge_by_site_in_hse06_ev": [null, 2.52, 2.19, 2.06, 1.99, null], "notes_on_hse06": ["At 2 of the 6 sites there is no value, as a carrier lay away from the defect, the orbital nearest the gap wasn't the defect's, the changed state wasn't found on it, or a calculation failed. The mean leaves such sites out."]}, {"from_charge": "+1", "to_charge": "0", "above_valence_edge_in_hse06_ev": {"mean": 4.56, "standard_deviation": 0.24, "sites": 4}, "below_conduction_edge_in_hse06_ev": {"mean": 0.62, "standard_deviation": 0.18, "sites": 4}, "above_valence_edge_by_site_in_hse06_ev": [null, 4.91, 4.52, 4.43, 4.39, null], "notes_on_hse06": ["At 2 of the 6 sites there is no value, as a carrier lay away from the defect, the orbital nearest the gap wasn't the defect's, the changed state wasn't found on it, or a calculation failed. The mean leaves such sites out."]}, {"from_charge": "0", "to_charge": "+1", "above_valence_edge_in_hse06_ev": {"mean": 2.26, "standard_deviation": 0.22, "sites": 6}, "below_conduction_edge_in_hse06_ev": {"mean": 2.95, "standard_deviation": 0.18, "sites": 6}, "above_valence_edge_by_site_in_hse06_ev": [2.26, 2.39, 2.04, 2.05, 2.19, 2.63]}], "u_by_charge_in_hse06_ev": {"+1": {"mean": -0.65, "standard_deviation": 0.11, "sites": 5}}, "states_in_hse06": [{"charge": "+2", "sites_where_it_is_the_lowest_of_the_charges_tried_somewhere_in_the_gap": 6, "sites_by_unpaired_electrons": {"0": 6}, "bonds_of_the_added_Zn": {"O": {"mean_number": 4.7, "mean_length_angstrom": 2.04}}, "formation_energy_in_r2scan_ev": {"mean": -3.81, "standard_deviation": 0.23, "sites": 6}}, {"charge": "+1", "sites_by_where_its_carriers_lie": {"on or beside the defect": 5, "some trapped elsewhere in the film": 1}, "sites_where_it_is_the_lowest_of_the_charges_tried_somewhere_in_the_gap": 0, "sites_by_unpaired_electrons": {"1": 6}, "sites_by_element_with_most_spin": {"Zn": 4, "Zr": 2}, "the_guests_spin_and_bonds_are_of": "the 5 of these sites with no carrier elsewhere", "spin_on_the_added_Zn_where_the_state_has_unpaired_electrons": {"mean": 0.37, "standard_deviation": 0.1, "sites": 5}, "bonds_of_the_added_Zn": {"O": {"mean_number": 3.0, "mean_length_angstrom": 2.02}, "Zr": {"mean_number": 0.6, "mean_length_angstrom": 2.96}}, "formation_energy_in_r2scan_ev": {"mean": -0.34, "standard_deviation": 0.46, "sites": 6}}, {"charge": "0", "sites_by_where_its_carriers_lie": {"on or beside the defect": 6}, "sites_where_it_is_the_lowest_of_the_charges_tried_somewhere_in_the_gap": 6, "sites_by_unpaired_electrons": {"0": 6}, "bonds_of_the_added_Zn": {"O": {"mean_number": 2.0, "mean_length_angstrom": 2.03}, "Zr": {"mean_number": 1.8, "mean_length_angstrom": 2.84}}, "formation_energy_in_r2scan_ev": {"mean": 2.35, "standard_deviation": 0.62, "sites": 6}}], "film": {"cells": 6, "atoms_in_a_cell": {"O": 72, "Zr": 36}, "atoms_of_all_its_cells_by_number_of_bonds_in_r2scan": {"O": {"2": 12, "3": 262, "4": 156, "5": 2}, "Zr": {"5": 6, "6": 79, "7": 109, "8": 21, "9": 1}}, "density_in_r2scan_rvv10_g_per_cm3": 5.51, "static_dielectric_constant_in_r2scan": 21.55, "electronic_dielectric_constant_in_r2scan": 4.72, "gap_in_hse06_ev": 5.21, "gap_in_r2scan_ev": 4.05, "cells_found_to_trap_one_hole_stably_with_nothing_added_in_hse06": "6 of 6", "level_of_that_hole_above_valence_edge_in_hse06_ev": {"mean": 0.97, "standard_deviation": 0.06, "sites": 6}, "cells_found_to_trap_one_electron_stably_with_nothing_added_in_hse06": "6 of 6", "level_of_that_electron_above_valence_edge_in_hse06_ev": {"mean": 4.61, "standard_deviation": 0.12, "sites": 6}}, "run_times": ["a batch of r²SCAN relaxations in our DFT code, 92 runs (108 to 109 atoms): 10 to 523 s each on 16 vCPUs (AMD EPYC).", "a batch of HSE06 relaxations in our DFT code, 33 runs (108 to 109 atoms): 40 to 373 s each on 16 vCPUs (AMD EPYC, Intel Xeon).", "a batch of HSE06 single points in our DFT code, 6 runs (109 atoms): 69 to 159 s each on 16 vCPUs (AMD EPYC)."]}